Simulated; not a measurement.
{"formula": "Ta2BeP", "space_group": "P2_1/m", "property": "Bader charges", "method": {"name": "r²SCAN, with Bader's analysis of the density", "program": "our DFT code", "known_error": "In our tests on over 100 crystals, our DFT code's and VASP's mean charges of an element differed by 0.01 e in the median, and by about 0.3 e at most, in perchlorates, where our DFT code's match a calculation with all the electrons."}, "notes": ["Sites are numbered by element in the order of the structure's list, and are given only where an element's atoms differ by 0.05 e or more.", "A Bader charge is not an oxidation state: in a salt it's usually smaller, and in an alloy it also counts how the atoms share the space.", "Our own script averages the atoms' charges, and gives any maximum of the density on a bond between two like atoms of a non-metal or metalloid to those atoms.", "Electrons between the atoms, as in an electride, count as an atom's unless the density has a maximum there.", "The values leave out spin–orbit coupling."], "values": {"mean_charges_e": {"Ta": 0.83, "Be": 0.67, "P": -2.33}, "charges_of_unlike_sites_e": {"Ta1": 0.76, "Ta2": 0.9}, "mean_basin_volumes_Å3": {"Ta": 14.9, "Be": 5.1, "P": 18.5}}, "structure": {"cell": {"a": 4.853, "b": 3.441, "c": 6.833, "beta": 110.44}, "sites": [["Ta", "2e", 0.2029, 0.25, 0.4295], ["Ta", "2e", 0.2068, 0.25, 0.9245], ["Be", "2e", 0.6459, 0.25, 0.2857], ["P", "2e", 0.6367, 0.25, 0.7831]], "relaxed_in": "r²SCAN", "starting_structure": "a calculated one from the Alexandria database"}, "ground_state": {"method": "r²SCAN", "program": "our DFT code", "energy_above_hull_meV_per_atom": 0, "magnetic_order": "none"}, "run_times": {"this_property": ["Our DFT code, r²SCAN single point with Bader charges (8 atoms, 864 k-points): 7 s on 16 vCPUs (AMD EPYC)."]}}